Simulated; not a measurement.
{"material": "amorphous SiO₂/largely crystalline HfO₂ with an oxide layer of 75% V and 25% Be", "family": "dipole layers between amorphous silica and largely crystalline hafnia", "design": {"dopant": "Be", "codopant": "V", "share": 75}, "added_cations_1e14_per_cm2": {"Be": 1.81, "V": 5.44}, "method": "Learned potentials made this structure. NEP89 quenched the two films, and PET-MAD relaxed them, and then, with every mass set to 25 u, melted the middle of the stack at 5000 K, held it at 3200 K for 4.5 ps, cooled it to 1400 K in 9 ps and then to 100 K, and relaxed it. r²SCAN at 500 eV (PAW, Γ point, dipole correction) then relaxed it for up to 12 steps, towards 0.12 eV/Å. Atoms tagged 0 stayed where the potentials put them, and those tagged 2 moved as one body. The undoped stacks' and crystalline oxides' values were calculated beforehand in the DFT code, with the same PAW files. A threshold shift is the vacuum step of a blank, which is the same stack with a layer of HfO₂, less this stack's.", "check_against_measurements": "This method missed its check: for six elements, differences between mean shifts were 0.32 V off, where 0.25 was allowed and predicting no change gives 0.44. That supports a large change's direction, and not its size. The other quantities are unchecked. No measured shift was compared for Be. No measured shift was compared for V.", "limits": "There is no silicon channel, gate metal or fixed charge, and the layer was put at the interface by hand. The potentials have no explicit long-range electrostatics. PET-MAD's energies favour large dipoles more than r²SCAN's do, so it probably exaggerates differences between layers. The slab's free faces can set its gap. The melt's height is fixed by an assumed volume for each oxide, which the added thickness mostly repeats.", "note": "This is one small glass. Its step scatters from glass to glass by 0.6 to 1.2 V, depending on the layer, so only the mean of many is a prediction. A state's shares are as the DFT code divides it among the atoms, and another division would give other shares.", "zero_of_the_shifts": "The blank only adds HfO₂ to HfO₂, which should shift nothing, yet its vacuum step lies 0.26 ± 0.05 V from that of the stack with no layer, for an unknown cause. So the zero of these shifts is unsure by about that much, and those from the blank were mostly more negative than the measured ones.", "threshold_shift_of_all_cells_V": {"mean": 0.0, "standard_error": 0.072, "cells": 127, "mean_from_the_stack_with_no_layer": 0.265}, "r2SCAN": {"vacuum_step_hafnia_less_silica_eV": -1.655, "slab_gap_eV": 1.881, "highest_filled_state_shares": {"Si": 0.0, "O": 0.96, "Hf": 0.01, "V": 0.02, "Be": 0.0}, "lowest_empty_state_shares": {"Si": 0.0, "O": 0.24, "Hf": 0.03, "V": 0.72, "Be": 0.0}, "threshold_shift_V": 0.029, "largest_force_left_eV_per_angstrom": 0.1, "dopants": {"Be": {"effective_coordination_number": 3.32, "oxygen_bond_angstrom": 1.6, "share_of_its_oxygens_on_Si": 0.43, "share_of_its_oxygens_on_Hf": 0.86}, "V": {"effective_coordination_number": 3.52, "oxygen_bond_angstrom": 1.703, "share_of_its_oxygens_on_Si": 0.23, "share_of_its_oxygens_on_Hf": 0.68}}, "Si_O_Si_bridges": 40, "oxygens_on_one_Si": 16, "O_O_bonds": 0}, "structure_from_the_learned_potentials": {"cell_angstrom": [10.5, 10.5, 29.0], "elements": "Si Si O O Si O O Si O Si Si Si O O O O Si Si O O O O Si O O O O O Si O Si O O O O O Si O Si O Si O O O O O O O O O Si O Si Si Si Si O Si O O O O O Si Si O O O O O O Si O O O O O O Hf O O O O O Hf O O Hf O Hf O O Hf O O O Hf Hf O Hf Hf O O Hf O O O O Hf Hf O Hf Hf Hf O O O O Hf O O O O O O O Hf O Hf Hf O O Hf O O O O Hf Hf Hf O Hf O O O O O O O O V O V O V O V V V O O O Be O O O O O Be", "tags": "1001111011100101110100101010010110101001110001111110100011100001001110101122122121122222211111211212222112122221212111122211111121222121212111221111111111111111111111111", "positions_angstrom": [[5.694, 8.729, 16.72], [10.06, 7.42, 6.113], [2.42, 7.739, 7.252], [3.789, 8.168, 9.559], [9.043, 1.637, 13.924], [7.664, 3.687, 10.671], [6.34, 5.65, 9.846], [6.4, 3.985, 6.66], [5.94, 10.458, 10.653], [0.611, 1.059, 12.023], [6.237, 0.662, 14.794], [7.18, 6.887, 5.807], [9.618, 8.591, 7.165], [0.259, 2.699, 11.905], [2.889, 2.609, 8.176], [0.666, 9.108, 9.439], [0.208, 5.123, 9.643], [7.63, 4.728, 9.432], [6.654, 5.325, 5.717], [1.244, 4.915, 10.97], [2.307, 5.9, 5.456], [6.117, 7.909, 5.076], [5.066, 5.195, 10.79], [0.992, 3.598, 6.65], [4.145, 4.275, 9.816], [8.722, 7.001, 5.247], [0.756, 6.626, 9.403], [6.251, 1.048, 8.224], [8.091, 9.01, 7.53], [5.479, 4.401, 12.137], [3.432, 8.661, 8.102], [1.264, 0.692, 10.569], [10.127, 2.262, 14.975], [0.709, 1.144, 8.097], [8.072, 6.084, 12.16], [4.889, 4.062, 7.229], [9.419, 6.724, 12.777], [2.571, 5.163, 7.93], [4.986, 8.916, 5.701], [2.037, 7.922, 11.416], [1.401, 0.005, 9.052], [10.06, 7.651, 11.592], [0.806, 8.001, 5.209], [0.138, 6.085, 6.874], [6.625, 2.439, 6.079], [1.724, 0.782, 13.113], [8.175, 1.222, 10.25], [2.12, 6.164, 14.906], [7.749, 1.215, 14.813], [9.12, 5.383, 9.547], [3.621, 7.901, 11.132], [2.778, 10.134, 8.095], [0.724, 7.846, 10.472], [1.266, 2.675, 7.985], [3.678, 4.028, 8.296], [6.469, 0.862, 6.599], [4.267, 6.463, 11.382], [5.162, 10.406, 12.058], [2.436, 3.614, 13.125], [7.447, 4.266, 7.859], [7.717, 10.283, 6.543], [4.834, 8.659, 7.308], [3.55, 8.438, 5.015], [7.045, 0.362, 9.536], [1.484, 5.181, 6.704], [7.299, 7.582, 7.293], [0.465, 3.634, 9.05], [7.777, 9.491, 9.022], [4.3, 1.239, 12.273], [5.354, 0.035, 5.674], [4.297, 9.036, 12.036], [2.321, 7.546, 5.637], [1.935, 5.918, 17.579], [5.538, 9.205, 18.301], [3.673, 4.359, 23.934], [6.118, 7.853, 23.982], [7.712, 0.804, 20.279], [6.438, 6.101, 22.17], [7.555, 0.853, 22.45], [10.478, 5.958, 19.581], [3.717, 6.098, 21.973], [9.262, 7.678, 17.42], [4.96, 4.155, 16.877], [8.972, 9.601, 21.973], [7.555, 4.352, 22.456], [8.926, 7.853, 23.93], [3.672, 0.854, 23.925], [2.306, 7.85, 22.451], [6.113, 0.848, 23.975], [0.73, 2.437, 16.704], [7.469, 2.424, 18.282], [8.379, 10.101, 18.111], [9.184, 9.728, 19.957], [2.751, 2.793, 17.992], [8.919, 0.855, 23.926], [6.068, 10.306, 13.428], [3.614, 2.515, 19.864], [10.22, 6.101, 23.559], [2.611, 2.762, 15.599], [2.306, 4.352, 22.456], [4.971, 9.599, 23.553], [6.437, 2.603, 22.167], [1.192, 9.602, 22.172], [3.208, 1.789, 13.824], [1.211, 8.404, 16.35], [6.117, 4.348, 23.985], [7.975, 5.335, 17.631], [8.965, 2.606, 21.973], [4.969, 6.1, 23.561], [2.303, 0.853, 22.454], [3.716, 2.609, 21.975], [8.606, 6.22, 19.407], [7.558, 7.851, 22.455], [6.463, 4.177, 18.336], [1.187, 6.1, 22.164], [4.985, 0.736, 19.918], [0.727, 0.675, 17.463], [8.119, 7.973, 20.274], [9.042, 2.538, 19.678], [8.924, 4.359, 23.931], [3.719, 9.599, 21.969], [1.186, 2.602, 22.164], [5.014, 1.653, 17.575], [2.418, 7.905, 20.335], [10.358, 5.338, 13.098], [2.412, 4.239, 20.35], [3.829, 9.531, 19.828], [5.047, 1.81, 14.945], [10.218, 9.6, 23.56], [1.892, 6.057, 19.548], [0.868, 7.849, 23.981], [0.862, 0.853, 23.983], [4.968, 2.601, 23.56], [2.416, 0.682, 20.176], [0.866, 4.349, 23.981], [8.051, 4.3, 20.186], [3.675, 7.852, 23.924], [6.525, 0.571, 18.545], [10.217, 2.602, 23.558], [8.296, 6.414, 15.824], [9.111, 7.372, 14.2], [7.283, 4.464, 12.873], [6.442, 9.6, 22.162], [8.965, 6.103, 21.973], [10.212, 3.161, 18.212], [3.981, 6.176, 19.1], [9.529, 9.786, 15.72], [5.151, 8.014, 20.575], [10.235, 5.592, 15.967], [7.4, 4.998, 14.741], [1.171, 6.499, 16.135], [8.288, 2.656, 12.814], [0.993, 4.164, 12.455], [6.436, 6.004, 19.453], [9.879, 9.284, 17.175], [6.7, 7.581, 16.335], [4.04, 2.746, 16.732], [2.744, 9.34, 16.387], [5.021, 6.383, 20.336], [2.978, 9.813, 17.985], [5.17, 3.687, 19.764], [9.726, 0.605, 12.803], [8.186, 2.368, 11.182], [6.167, 10.212, 16.135], [2.899, 0.101, 15.328], [10.3, 1.004, 20.024], [0.328, 9.296, 18.982], [4.186, 8.365, 16.163], [0.963, 0.335, 19.12]]}, "structure_after_r2SCAN": {"cell_angstrom": [10.5, 10.5, 29.0], "elements": "Si Si O O Si O O Si O Si Si Si O O O O Si Si O O O O Si O O O O O Si O Si O O O O O Si O Si O Si O O O O O O O O O Si O Si Si Si Si O Si O O O O O Si Si O O O O O O Si O O O O O O Hf O O O O O Hf O O Hf O Hf O O Hf O O O Hf Hf O Hf Hf O O Hf O O O O Hf Hf O Hf Hf Hf O O O O Hf O O O O O O O Hf O Hf Hf O O Hf O O O O Hf Hf Hf O Hf O O O O O O O O V O V O V O V V V O O O Be O O O O O Be", "tags": "1001111011100101110100101010010110101001110001111110100011100001001110101122122121122222211111211212222112122221212111122211111121222121212111221111111111111111111111111", "positions_angstrom": [[5.914, 8.6, 16.472], [10.06, 7.42, 6.113], [2.42, 7.739, 7.252], [3.784, 8.168, 9.557], [9.178, 1.606, 13.824], [7.684, 3.669, 10.638], [6.324, 5.631, 9.847], [6.4, 3.985, 6.66], [5.979, 10.318, 10.584], [0.708, 1.068, 11.941], [6.39, 0.628, 14.679], [7.18, 6.887, 5.807], [9.618, 8.591, 7.165], [0.32, 2.69, 11.756], [2.889, 2.609, 8.176], [0.636, 9.133, 9.4], [0.205, 5.143, 9.587], [7.626, 4.737, 9.422], [6.654, 5.325, 5.717], [1.306, 4.927, 10.861], [2.307, 5.9, 5.456], [6.117, 7.909, 5.076], [5.052, 5.178, 10.795], [0.992, 3.598, 6.65], [4.142, 4.25, 9.817], [8.722, 7.001, 5.247], [0.759, 6.64, 9.324], [6.251, 1.048, 8.224], [8.091, 9.01, 7.53], [5.479, 4.374, 12.134], [3.432, 8.661, 8.102], [1.395, 0.672, 10.524], [10.281, 2.274, 14.822], [0.709, 1.144, 8.097], [7.979, 6.104, 12.108], [4.889, 4.062, 7.229], [9.39, 6.687, 12.629], [2.571, 5.163, 7.93], [4.986, 8.916, 5.701], [2.002, 7.923, 11.375], [1.417, 0.001, 9.017], [10.006, 7.622, 11.453], [0.806, 8.001, 5.209], [0.138, 6.085, 6.874], [6.625, 2.439, 6.079], [1.823, 0.852, 13.044], [8.188, 1.202, 10.222], [2.179, 6.107, 14.485], [7.896, 1.175, 14.725], [9.114, 5.4, 9.54], [3.595, 7.885, 11.125], [2.778, 10.134, 8.095], [0.709, 7.852, 10.396], [1.266, 2.675, 7.985], [3.678, 4.028, 8.296], [6.469, 0.862, 6.599], [4.23, 6.44, 11.368], [5.23, 10.329, 11.992], [2.495, 3.618, 12.96], [7.447, 4.266, 7.859], [7.717, 10.283, 6.543], [4.834, 8.659, 7.308], [3.55, 8.438, 5.015], [7.068, 0.338, 9.51], [1.484, 5.181, 6.704], [7.299, 7.582, 7.293], [0.43, 3.644, 9.013], [7.823, 9.482, 9.017], [4.458, 1.229, 12.144], [5.354, 0.035, 5.674], [4.28, 9.015, 12.041], [2.321, 7.546, 5.637], [2.197, 5.828, 17.158], [5.758, 8.995, 18.064], [3.937, 4.102, 23.591], [6.382, 7.596, 23.639], [7.979, 0.54, 19.959], [6.702, 5.844, 21.826], [7.819, 0.596, 22.106], [10.781, 6.014, 19.201], [3.981, 5.841, 21.63], [9.659, 7.692, 16.846], [5.197, 4.127, 16.619], [9.236, 9.344, 21.63], [7.82, 4.095, 22.112], [9.19, 7.596, 23.587], [3.936, 0.597, 23.582], [2.571, 7.593, 22.108], [6.378, 0.592, 23.631], [0.966, 2.4, 16.502], [7.739, 2.228, 18.011], [8.665, 9.963, 17.773], [9.47, 9.462, 19.583], [2.978, 2.737, 17.739], [9.184, 0.598, 23.583], [6.165, 10.256, 13.341], [3.961, 2.283, 19.513], [10.484, 5.844, 23.216], [2.828, 2.805, 15.401], [2.571, 4.095, 22.113], [5.236, 9.342, 23.21], [6.701, 2.346, 21.824], [1.456, 9.345, 21.828], [3.359, 1.823, 13.645], [1.506, 8.375, 15.922], [6.381, 4.091, 23.642], [8.291, 5.177, 17.462], [9.23, 2.349, 21.63], [5.233, 5.843, 23.218], [2.568, 0.596, 22.111], [3.98, 2.352, 21.632], [8.895, 5.909, 19.316], [7.822, 7.594, 22.112], [6.73, 3.988, 18.063], [1.452, 5.844, 21.821], [5.264, 0.506, 19.664], [0.995, 0.61, 17.178], [8.38, 7.733, 19.942], [9.303, 2.268, 19.415], [9.188, 4.102, 23.588], [3.984, 9.342, 21.626], [1.451, 2.345, 21.821], [5.233, 1.695, 17.508], [2.705, 7.665, 19.982], [10.276, 5.254, 12.887], [2.67, 4.033, 20.011], [4.097, 9.276, 19.507], [5.235, 1.812, 14.851], [10.483, 9.344, 23.217], [2.194, 5.834, 19.143], [1.132, 7.592, 23.638], [1.127, 0.596, 23.64], [5.233, 2.345, 23.217], [2.685, 0.474, 19.831], [1.131, 4.092, 23.638], [8.278, 4.019, 19.943], [3.94, 7.595, 23.58], [6.766, 0.4, 18.258], [10.482, 2.345, 23.215], [8.516, 6.264, 15.664], [9.241, 7.323, 14.075], [7.322, 4.409, 12.787], [6.707, 9.343, 21.818], [9.23, 5.846, 21.63], [10.493, 3.068, 18.054], [4.262, 6.017, 18.687], [9.857, 9.917, 15.326], [5.4, 7.734, 20.296], [10.454, 5.415, 15.703], [7.543, 4.846, 14.658], [1.321, 6.435, 15.784], [8.38, 2.614, 12.736], [1.034, 4.156, 12.329], [6.716, 5.81, 19.158], [10.192, 9.308, 16.755], [6.955, 7.482, 16.125], [4.282, 2.727, 16.486], [3.026, 9.265, 16.034], [5.26, 6.114, 19.979], [3.245, 9.639, 17.656], [5.424, 3.632, 19.537], [9.835, 0.58, 12.688], [8.252, 2.357, 11.134], [6.343, 10.162, 16.018], [3.202, 0.114, 15.075], [10.564, 0.755, 19.739], [0.626, 9.138, 18.6], [4.458, 8.284, 15.78], [1.25, 0.155, 18.824]]}, "run_times": ["melt and quench of 2 cells with the learned potential PET-MAD, 64 runs (169 atoms): 3,076 to 5,686 s each on 4 vCPUs (AMD EPYC, Intel Xeon).", "r²SCAN relaxation, 127 runs (169 atoms): 107 to 1,197 s each on 16 vCPUs (AMD EPYC, Intel Xeon).", "HSE06 single point, 4 runs (169 atoms): 589 to 665 s each on 16 vCPUs (AMD EPYC)."]}